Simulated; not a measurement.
{"formula": "FeIr2", "space_group": "C2/m", "property": "electric field gradients and quadrupole couplings", "method": {"name": "r²SCAN", "program": "dft", "known_error": "These runs use the DFT code's usual PAW data, as the ground state did."}, "notes": ["The gradients are for atoms at rest. Vzz is the tensor's principal value of largest size. A coupling is the size of eQVzz/h, for the isotope's tabulated quadrupole moment Q (Stone, IAEA, INDC(NDS)-0833, 2021). A site's number counts its element's sites in the structure's order.", "Spin–orbit coupling is left out, which can move the gradients at and beside Ir. In our tests it moved some heavy elements' by next to nothing, and Bi's in Bi₂Se₃ by over half.", "The gradients are those of the magnetic state, whose order, uneven filling of the orbitals or slight distortion can give a site a gradient or an asymmetry that the structure's symmetry forbids. Where it makes a site's atoms differ, the largest is given. An NQR line leaves out the hyperfine field of that order, which would split it.", "The remaining notes are on the crystal's structure and ground state.", "r²SCAN puts the magnetic metals Cr, Fe and Co too low in energy beside many of their compounds, so one that has been made can seem unstable, most of all where that element is among its competing phases.", "r²SCAN can give a metal moments that are too large, or that the real one lacks, and can choose the wrong order."], "caution": "Some of these results are doubtful; see the notes after them.", "structure": {"cell": {"a": 8.562, "b": 3.795, "c": 5.35, "beta": 110.37}, "sites": [["Fe", "4i", 0.1642, 0, 0.082], ["Ir", "4i", 0.1698, 0, 0.5889], ["Ir", "4i", 0.4946, 0, 0.2444]], "relaxed_in": "r²SCAN", "starting_structure": "a calculated one from the Alexandria database"}, "values": {"sites": {"Fe": {"Vzz_1e21_V_per_m2": -0.96, "asymmetry": 0.08}, "Ir1": {"Vzz_1e21_V_per_m2": 3.8, "asymmetry": 0.33, "Vzz_axis": "at 46° to its shortest bond (to Fe)", "isotope": "191Ir", "quadrupole_coupling_size_MHz": 75.0, "highest_NQR_line_MHz": 38.2}, "Ir2": {"Vzz_1e21_V_per_m2": -5.19, "asymmetry": 0.86, "Vzz_axis": "at 74° to its shortest bond (to Fe)", "isotope": "191Ir", "quadrupole_coupling_size_MHz": 102, "highest_NQR_line_MHz": 57.1}}}, "ground_state": {"method": "r²SCAN", "program": "dft", "energy_above_hull_meV_per_atom": 65, "magnetic_order": "antiferromagnetic"}, "notes_on_the_results": {"notes": ["By Löwdin's projections in the DFT code, Ir1's d orbitals hold 7.96 electrons, and dxy + dx²−y² − (dxz + dyz)/2 − dz² is −0.04, with z along the axis of Vzz; Ir2's d orbitals hold 7.98 electrons, and dxy + dx²−y² − (dxz + dyz)/2 − dz² is +0.03, with z along the axis of Vzz. These counts move charge from anions to cations, so they compare only between sites with like neighbours, and to about 0.03 electron. A positive imbalance makes Vzz more positive, but uneven p orbitals, which aren't counted, often outweigh it.", "The gradient at Ir1 and Ir2 is less sure than the known error says.", "At Fe, a coarser mesh of k-points may change the gradient by up to a quarter, or by 0.04 × 10²¹ V/m² where it is small.", "Where the asymmetry is near 1, Vzz's sign and axis say little.", "The remaining notes are on the crystal's structure and ground state.", "Another structure of this formula, one from Alexandria in space group C2/m too but with its atoms arranged differently, lies 15 meV per atom below the crystal."]}, "run_times": {"this_property": ["r²SCAN single point with electric field gradients (12 atoms, 1,152 k-points, spin-polarised): 2.4 min on 16 vCPUs (Intel Xeon).", "r²SCAN single point with electric field gradients on a coarser k-mesh as a check (12 atoms, 600 k-points, spin-polarised): 63 s on 16 vCPUs (Intel Xeon).", "r²SCAN single point (12 atoms, 600 k-points, spin-polarised): 69 s on 16 vCPUs (AMD EPYC).", "Together these used 74 vCPU-minutes."]}}